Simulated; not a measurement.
{"formula": "CaPtAl", "space_group": "Pnma", "property": "dilute substitutional solute", "of": {"solute": "Mn"}, "method": {"name": "r²SCAN supercell, relaxed in a fixed cell and corrected for its strain", "program": "dft", "known_error": "In pure non-magnetic metals, plain r²SCAN missed 22 measured heats of solution by 0.13 eV on average and up to 0.5, 32 changes of volume by 0.6 Å³ and up to 3.8, with transition metals' the worst, and 18 bindings with a vacancy by 0.07 eV and up to 0.2, and all three heats at saturation were 0.3 to 0.7 eV too high; no compound was checked."}, "notes": ["One atom of Mn took the place of one of Al or Ca or Pt in a supercell of 48 atoms that repeats every 10.6 Å, and the atoms were relaxed in the fixed cell. Each of three unlike sites was calculated.", "The values leave out spin–orbit coupling."], "caution": "The crystal's structure or ground state is in some doubt; see the notes after the results.", "values": {"replaces": "Al", "heat_of_solution_from_its_element_eV": 0.16, "chemical_potential_of_the_replaced_atom_for_that_heat_from_its_element_eV": -0.78, "heat_of_solution_at_saturation_eV": 0.16, "change_of_volume_Å3_per_solute_atom": 2.4, "solute_moment_μB": 4.1}, "structure": {"cell": {"a": 7.142, "b": 4.278, "c": 7.814}, "sites": [["Ca", "4c", 0.0246, 0.25, 0.1754], ["Pt", "4c", 0.2866, 0.25, 0.8802], ["Al", "4c", 0.1409, 0.25, 0.5627]], "relaxed_in": "r²SCAN", "starting_structure": "a measured one from the Crystallography Open Database"}, "ground_state": {"method": "r²SCAN", "program": "dft", "energy_above_hull_meV_per_atom": 0, "magnetic_order": "none"}, "notes_on_the_results": {"notes": ["Its heat of solution on Al is 0.16 eV, counted from antiferromagnetic δ-Mn (space group Im-3m, lower in r²SCAN than its usual form). That is for the growth of the host that favours the solute most, with a chemical potential, counted from the element at 0 K, of −0.78 eV for Al, in equilibrium with solid Ca₂Pt₂Al from the Materials Project. The heat would be 0.50 eV on Ca and 0.85 eV on Pt, in the growth that favours each. So those differences needn't be site preferences. The Mn prefers the site of Al to that of Ca by 0.84 eV where the host is grown poorest in Al, the site of Al to that of Ca by 0.34 eV where it is poorest in Ca, and the site of Al to that of Pt by 0.56 eV where it is poorest in Pt. None of the compounds of Mn that were calculated would form first in that growth, so the heat at saturation is the same. The higher the heat at saturation, the less dissolves.", "With the Mn on Al, relaxing moves the nearest atoms: 4 Pt by 0.07 Å outwards on average. The Mn stays on the site, and as nearest neighbours has 4 Pt at 2.61 to 2.77 Å and 2 Al at 3.11 Å. By the cell's stress and the host's bulk modulus, each atom of Mn would swell the crystal by 2.4 Å³, or 12% of a mean atom's volume. The Mn has a moment of 4.12 μB. A real solute's may fluctuate or be screened, which this calculation can't show, and its size and heat depend on it. The cell has a net moment of 4.37 μB, along the solute's.", "On Ca the Mn would change the volume by −10.8 Å³, has a moment of 4.38 μB, and has 5 Pt at 2.86 to 3.06 Å, 6 Al at 3.02 to 3.32 Å and 2 Ca at 3.48 Å. On Pt it would change the volume by +6.2 Å³, has a moment of 3.82 μB, and has 4 Al at 2.63 to 2.77 Å and 3 Ca at 3.02 to 3.07 Å.", "No site between the atoms was calculated. Each cell was relaxed again after the Mn had been pushed 0.3 Å off its place, so that no symmetry could hold it. That gained no more than 0.02 eV. A lower form may still have been missed. Zero-point motion and the entropy of vibrations are left out.", "The remaining notes are on the crystal's structure and ground state.", "Learned potentials relaxed some other structures of this formula and put them higher, and DFT didn't calculate them, so one may still be lower."]}, "run_times": {"this_property": ["Choice of a supercell: 3 s on 16 vCPUs (AMD EPYC).", "r²SCAN single point, 9 runs: from 13 s (12 atoms, 768 k-points) to 5.3 min (48 atoms, 192 k-points, spin-polarised) on 16 vCPUs (AMD EPYC), summing to 18 min.", "r²SCAN relaxation in a fixed cell, 12 runs (48 atoms, 16 k-points): from 28 s (5 steps) to 1.7 min (spin-polarised, 5 steps) on 16 vCPUs (AMD EPYC), summing to 11 min.", "Together these used 7.8 vCPU-hours.", "Its runs, timed or not, include those on the perfect crystal, but not any shared ones behind its elements' energies and its competing phases."]}}